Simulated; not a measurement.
{"material": "amorphous As₅₀Se₅₀", "family": "infrared chalcogenide glasses", "design": {"base": "Se", "second": "As", "second_percent": 50, "third": null, "third_percent": 0, "fourth": null, "fourth_percent": 0}, "nominal_atomic_percent": {"As": 50.0, "Se": 50.0}, "method": "A learned potential (a NEP) cooled 6 melts of about 100 atoms (starting temperature 1200 K) at 0.7 K/ps, under 0.3 GPa, and another, PET-MAD, annealed them. r²SCAN+rVV10 then relaxed each glass's atoms and volume at 0 K. The melts were cooled under a load, which was chosen to bring six trial glasses near their measured densities. So fast a quench leaves more disorder than a real glass has, and the composition may really crystallise or unmix. VASP then calculated the cells in r²SCAN+rVV10 at one k-point, without spin. A cell counts as relaxed if no force is over 0.15 eV/Å. A learned potential proposes how the ions follow a strain or a field, and directions in which it slides are pinned. That can leave one cell's modulus a fifth too high. The moduli are Voigt's averages, an upper bound. Neighbours are counted within 0.4 Å of the sum of their covalent radii but not across four-membered rings, and their means are over the atoms. The mean bond length averages each kind of bond's median. The formation energy is from the elements' crystals and molecules, whose runs had their own cutoff and k-meshes, with no correction. The electrons' responses are plain r²SCAN's. The spectrum is of independent electrons on a finer mesh, with the empty bands raised by HSE06's shift. Tauc's line is fitted where α is 100,000 to 400,000 per cm. The index is at 1550 nm, from that spectrum alone. The index leaves out the defects' absorption, below the Tauc gap or under 0.25 eV in r²SCAN. A nearly gapless cell's index can be a fifth from the others'.", "check_against_measurements": {"summary": "Against measurements on chalcogenide films and glasses, this method's mean error, and its root-mean-square error in a change, were: density 3% low and 4% (32 cases, and 1 with no value); Young's modulus 14% low and 20% (32 cases); index 7% high and 11% (18 cases); dielectric constant κ 4% high and 24% (8 cases, and 2 with no value); Tauc gap 22% low and 29% (27 cases). Over amorphous materials of all sorts, they were 1% high and 2% for 50 bond lengths, and 1% high and 13% for 53 coordination numbers. Between like materials the Tauc gap did no better than predicting no change. There were too few cases to judge dielectric constant κ. No formation energy or thermal conductivity was compared.", "properties": {"density": {"bar": "met", "least_change_taken_as_resolved": "10%"}, "Young's modulus": {"bar": "missed, with an error in a change of 20%, against a bar of 13% and 44% for predicting no change", "least_change_taken_as_resolved": "22%"}, "refractive index": {"bar": "missed, with an error in a change of 11%, against a bar of 3.5% and 22% for predicting no change", "least_change_taken_as_resolved": "13%"}, "mean bond length": {"bar": "missed, with an error in a change of 2.7% among films, against a bar of 2% and 22% for predicting no change", "least_change_taken_as_resolved": "4%"}, "mean coordination number": {"bar": "missed, with an error in a change of 13% (15% among films), against a bar of 10% and 69% for predicting no change", "least_change_taken_as_resolved": "17%"}}, "failed": {"Tauc gap, between like materials": "an error in a change of 29%, against a bar of 9% and 24% for predicting no change"}}, "remarks": ["Tauc's line is fitted to the cells' mean r²SCAN spectrum of independent electrons, raised by that much, where α is 100,000 to 400,000 cm⁻¹."], "density_g_per_cm3": {"mean": 4.455, "standard_error": 0.021, "cells": 6}, "youngs_modulus_gpa": {"mean": 16.903, "standard_error": 1.0, "cells": 6}, "refractive_index": {"mean": 3.058, "standard_error": 0.034, "cells": 4}, "static_dielectric_constant": {"mean": 11.987, "standard_error": 0.516, "cells": 2}, "tauc_gap_ev": {"mean": 1.286, "standard_error": 0.067, "cells": 4}, "mean_coordination": {"mean": 2.503, "standard_error": 0.003, "cells": 6}, "mean_bond_length_angstrom": {"mean": 2.442, "standard_error": 0.001, "cells": 6}, "formation_energy_ev_per_atom": {"mean": -0.009, "standard_error": 0.003, "cells": 6}, "reuss_lower_bound_on_youngs_modulus_gpa": 14.531, "neighbours": {"As": {"As": {"number": 1.027, "median_distance_angstrom": 2.51}, "Se": {"number": 1.983, "median_distance_angstrom": 2.425}}, "Se": {"As": {"number": 1.983, "median_distance_angstrom": 2.425}}}, "spectrum": {"note": "Near and below the gap it includes the defect states that so fast a quench leaves.", "photon_energy_ev": [0.3, 0.8, 1.3, 1.8, 2.3, 2.8, 3.3, 3.8, 4.3], "epsilon_2": [0.0, 1.241, 0.839, 2.434, 5.336, 7.8, 9.693, 10.391, 11.003]}, "notes_on_the_results": {"remarks": ["Cell 1 gave no response to a field. The electrons didn't reach self-consistency.", "Cell 4 gave no response to a field. Its gap in r²SCAN is under 0.25 eV, which is too narrow for a finite field.", "HSE06's highest filled and lowest empty levels at Γ, which may be a defect's, lie 1.61, 1.26, 1.08, 0.34 eV apart in the cells. It puts the six levels on each side of the gap 0.45 eV further apart, on average, than r²SCAN does.", "The cells' own indices are 2.993, 3.068, 3.022, 3.148, and those cells' mean density is 4.477 g/cm³."]}, "run_times": ["melt and quench on a learned NEP in LAMMPS, and an anneal on PET-MAD-S 1.6, 6 runs (100 atoms): 823 to 1,149 s each on 4 vCPUs (AMD EPYC, Intel Xeon).", "r²SCAN+rVV10 relaxation in VASP, 6 runs (100 atoms): 485 to 2,136 s each on 16 vCPUs (AMD EPYC, Intel Xeon).", "r²SCAN response to a field in VASP, with no result, 2 runs: 115 to 6,590 s each on 16 vCPUs (AMD EPYC).", "r²SCAN+rVV10 elastic constants in VASP, 6 runs (100 atoms): 748 to 1,583 s each on 16 vCPUs (AMD EPYC, Intel Xeon).", "HSE06 levels in VASP, 4 runs (100 atoms): 157 to 289 s each on 16 vCPUs (AMD EPYC, Intel Xeon).", "r²SCAN optical spectrum in VASP, 4 runs (100 atoms): 380 to 680 s each on 16 vCPUs (AMD EPYC, Intel Xeon).", "r²SCAN response to a field in VASP, 2 runs (100 atoms): 2,269 to 2,383 s each on 16 vCPUs (AMD EPYC).", "r²SCAN+rVV10 force constants in VASP, 2 runs (100 atoms): 287 to 697 s each on 16 vCPUs (AMD EPYC)."]}